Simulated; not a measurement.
{"series": "Selective deposition: each precursor on 4H-SiC(0001), with one OH on each top Si atom", "what_changes": "the precursor", "about": "These values are gathered from the members' own records, and the series may have further members that aren't given here. A pair of members is compared in the methods that have both. The methods disagree on it if two put it in opposite orders, each by more than any stated margin, and it's otherwise too close to tell if one is within that margin. Signs are counted likewise. A percentage is null where the mean size is within the margin. Agreement between methods doesn't show that they're right.", "quantities": [{"quantity": "the whole molecule's adsorption energy, in eV", "methods_and_checks": ["Plane-wave PAW DFT on slabs in the DFT code. Learned potentials proposed the structures, r²SCAN+rVV10 converged them, and any other method is a single point on those. Energies have no zero-point terms. The fastest of the searched reactions is taken for each member, by transition-state theory at 250 °C and 10 Pa, so its sort can change along the series. No rate can exceed the gas's collisions with a site. A star marks what is bound to the surface, and an amorphous face is one small patch, whose sites may not be typical. A product can fall back until its by-product leaves, or until a further step uses it up, which is assumed to take a second. An H atom that splits off an arriving molecule on a metal is assumed not to return. This method's transition states missed our check against measurements: r²SCAN+rVV10 put 18 of 19, mostly of small molecules on silicon and metals, lower against the gas than experiments do, and was off by 0.38 eV on average (76% of their mean size, or 3.7 decades in a rate at 250 °C), and rev-vdW-DF2 by 0.30 eV (59%). A second check judged r²SCAN+rVV10's mean errors by pass marks that we fixed beforehand. Its measurements are mostly of small molecules, and its desorptions mostly of weakly bound ones, near 200 K. The 55 free-energy barriers to desorption from metals were 22% off, mostly too high, which passes, but is no better than guessing one value for all (rev-vdW-DF2 was 30% off, mostly too low, and misses). Without Au and Ag r²SCAN+rVV10's error is 32%, which would miss. The 31 on bare oxides and graphite were 18% off, which passes (rev-vdW-DF2 was 29% off, and misses). The 20 prefactors of desorption were 1.5 decades off, mostly too high, which only just passes, but is no better than guessing one value for all. The 16 free-energy barriers to a first reaction on metals were 26% off, mostly too low, which misses (rev-vdW-DF2 was 26% off, mostly too low, and misses). The 14 free-energy barriers to a layer's decomposition on metals were 51% off, mostly too high, which misses, and is no better than guessing one value for all (rev-vdW-DF2 was 50% off, and misses). The worst was four times too high, in a perfect layer that left its fragments no free site, and 3 more layers gave no value. The 10 chances that a precursor reacts at a collision were 4.2 decades off, too high in 8, which misses, and is no better than guessing one value for all (rev-vdW-DF2 was 4.0 decades off, too high in 8, and misses). About half of those references are our estimates from the dose that saturates a face, whereas the calculation is for its best site. The 12 chances that H₂ or CH₄ reacts at a collision with a metal were 1.6 decades off, too high in 12, which passes (rev-vdW-DF2 was 1.0 decades off, too high in 10, and passes). The 43 full layers' densities were 27% off, which misses. On metals the outcome was right for 42 of 43 molecules that react on heating, and 18 of 27 that leave whole, which misses. Another 5 of its slowest cases hadn't ended. No rate was checked for a precursor of Mo, Ru or Hf, on a native oxide, or for any precursor on a layer. These are calculated steps on ideal slabs, and no forecast of whether or where a film grows, even where the methods agree. A rule that we built on such steps called 22 of 50 published cases of selective deposition rightly (44%), where always saying “no selectivity” gets 25."], "members": [{"member": "Hf(MeCp)₂Me(OMe) [methoxo(methyl)bis(methylcyclopentadienyl)hafnium]", "r²SCAN+rVV10": -0.82, "rev-vdW-DF2": -0.7, "optB88-vdW": -1.02, "HSE06-D3(BJ)": -0.87, "ωB97M-V": -0.93}, {"member": "Hf(NEtMe)₄ [tetrakis(ethylmethylamido)hafnium]", "note": "Its cell is the wider one.", "r²SCAN+rVV10": -0.82, "rev-vdW-DF2": -0.68, "optB88-vdW": -1.05, "HSE06-D3(BJ)": -0.85, "ωB97M-V": -0.91}, {"member": "HfCl₄ [hafnium tetrachloride]", "r²SCAN+rVV10": -1.12, "rev-vdW-DF2": -0.83, "optB88-vdW": -1.06, "HSE06-D3(BJ)": -1.27, "ωB97M-V": -1.27}, {"member": "HfCp(NMe₂)₃ [(cyclopentadienyl)tris(dimethylamido)hafnium]", "r²SCAN+rVV10": -0.78, "rev-vdW-DF2": -0.64, "optB88-vdW": -0.98, "HSE06-D3(BJ)": -0.8, "ωB97M-V": -0.88}, {"member": "Mo(CO)₆ [hexacarbonylmolybdenum]", "r²SCAN+rVV10": -0.42, "rev-vdW-DF2": -0.31, "optB88-vdW": -0.5, "HSE06-D3(BJ)": -0.45, "ωB97M-V": -0.44}, {"member": "Mo(PhEt)₂ [bis(ethylbenzene)molybdenum]", "note": "In r²SCAN+rVV10 the bound molecule closes the slab's gap, so part of an electron has probably moved between them, and the binding may depend more than usual on the cell and the functional. ", "r²SCAN+rVV10": -0.91, "rev-vdW-DF2": -0.79, "optB88-vdW": -1.16, "HSE06-D3(BJ)": -0.95}, {"member": "MoCl₅ [molybdenum pentachloride]", "r²SCAN+rVV10": -0.49, "rev-vdW-DF2": -0.39, "optB88-vdW": -0.6, "HSE06-D3(BJ)": -0.61}, {"member": "MoF₆ [molybdenum hexafluoride]", "note": "In r²SCAN+rVV10 the bound molecule closes the slab's gap, so part of an electron has probably moved between them, and the binding may depend more than usual on the cell and the functional.", "r²SCAN+rVV10": -0.34, "rev-vdW-DF2": -0.25, "optB88-vdW": -0.39, "HSE06-D3(BJ)": -0.27}, {"member": "MoOCl₄ [tetrachlorooxomolybdenum]", "note": "In r²SCAN+rVV10 the bound molecule closes the slab's gap, so part of an electron has probably moved between them, and the binding may depend more than usual on the cell and the functional.", "r²SCAN+rVV10": -0.58, "rev-vdW-DF2": -0.48, "optB88-vdW": -0.69, "HSE06-D3(BJ)": -0.64}, {"member": "MoO₂Cl₂ [dichlorodioxomolybdenum]", "r²SCAN+rVV10": -0.45, "rev-vdW-DF2": -0.33, "optB88-vdW": -0.48, "HSE06-D3(BJ)": -0.51}, {"member": "Ru(EtCp)₂ [bis(ethylcyclopentadienyl)ruthenium]", "r²SCAN+rVV10": -0.79, "rev-vdW-DF2": -0.7, "optB88-vdW": -1.03, "HSE06-D3(BJ)": -0.84, "ωB97M-V": -0.89}, {"member": "Ru(PhEt)(Et-chd) [(1-ethyl-1,4-cyclohexadiene)(ethylbenzene)ruthenium]", "note": "The bound molecule comes within 2.6 Å of its periodic image, so its energy includes that contact. ", "r²SCAN+rVV10": -0.9, "rev-vdW-DF2": -0.77, "optB88-vdW": -1.14, "HSE06-D3(BJ)": -0.93}, {"member": "Ru(tmm)(CO)₃ [tricarbonyl(trimethylenemethane)ruthenium]", "r²SCAN+rVV10": -0.5, "rev-vdW-DF2": -0.39, "optB88-vdW": -0.59, "HSE06-D3(BJ)": -0.5, "ωB97M-V": -0.53}, {"member": "RuCp₂ [bis(cyclopentadienyl)ruthenium]", "r²SCAN+rVV10": -0.57, "rev-vdW-DF2": -0.46, "optB88-vdW": -0.65, "HSE06-D3(BJ)": -0.6, "ωB97M-V": -0.63}, {"member": "RuO₄ [ruthenium tetroxide]", "note": "In r²SCAN+rVV10 the bound molecule closes the slab's gap, so part of an electron has probably moved between them, and the binding may depend more than usual on the cell and the functional.", "r²SCAN+rVV10": -0.39, "rev-vdW-DF2": -0.27, "optB88-vdW": -0.4, "HSE06-D3(BJ)": -0.4}]}, {"quantity": "the energy of the fastest reaction's top, from the reactants, in eV", "methods_and_checks": ["Plane-wave PAW DFT on slabs in the DFT code. Learned potentials proposed the structures, r²SCAN+rVV10 converged them, and any other method is a single point on those. Energies have no zero-point terms. The fastest of the searched reactions is taken for each member, by transition-state theory at 250 °C and 10 Pa, so its sort can change along the series. No rate can exceed the gas's collisions with a site. A star marks what is bound to the surface, and an amorphous face is one small patch, whose sites may not be typical. A product can fall back until its by-product leaves, or until a further step uses it up, which is assumed to take a second. An H atom that splits off an arriving molecule on a metal is assumed not to return. This method's transition states missed our check against measurements: r²SCAN+rVV10 put 18 of 19, mostly of small molecules on silicon and metals, lower against the gas than experiments do, and was off by 0.38 eV on average (76% of their mean size, or 3.7 decades in a rate at 250 °C), and rev-vdW-DF2 by 0.30 eV (59%). A second check judged r²SCAN+rVV10's mean errors by pass marks that we fixed beforehand. Its measurements are mostly of small molecules, and its desorptions mostly of weakly bound ones, near 200 K. The 55 free-energy barriers to desorption from metals were 22% off, mostly too high, which passes, but is no better than guessing one value for all (rev-vdW-DF2 was 30% off, mostly too low, and misses). Without Au and Ag r²SCAN+rVV10's error is 32%, which would miss. The 31 on bare oxides and graphite were 18% off, which passes (rev-vdW-DF2 was 29% off, and misses). The 20 prefactors of desorption were 1.5 decades off, mostly too high, which only just passes, but is no better than guessing one value for all. The 16 free-energy barriers to a first reaction on metals were 26% off, mostly too low, which misses (rev-vdW-DF2 was 26% off, mostly too low, and misses). The 14 free-energy barriers to a layer's decomposition on metals were 51% off, mostly too high, which misses, and is no better than guessing one value for all (rev-vdW-DF2 was 50% off, and misses). The worst was four times too high, in a perfect layer that left its fragments no free site, and 3 more layers gave no value. The 10 chances that a precursor reacts at a collision were 4.2 decades off, too high in 8, which misses, and is no better than guessing one value for all (rev-vdW-DF2 was 4.0 decades off, too high in 8, and misses). About half of those references are our estimates from the dose that saturates a face, whereas the calculation is for its best site. The 12 chances that H₂ or CH₄ reacts at a collision with a metal were 1.6 decades off, too high in 12, which passes (rev-vdW-DF2 was 1.0 decades off, too high in 10, and passes). The 43 full layers' densities were 27% off, which misses. On metals the outcome was right for 42 of 43 molecules that react on heating, and 18 of 27 that leave whole, which misses. Another 5 of its slowest cases hadn't ended. No rate was checked for a precursor of Mo, Ru or Hf, on a native oxide, or for any precursor on a layer. These are calculated steps on ideal slabs, and no forecast of whether or where a film grows, even where the methods agree. A rule that we built on such steps called 22 of 50 published cases of selective deposition rightly (44%), where always saying “no selectivity” gets 25."], "members": [{"member": "Hf(MeCp)₂Me(OMe) [methoxo(methyl)bis(methylcyclopentadienyl)hafnium]", "note": "O–H* + Hf(MeCp)₂Me(OMe) → O–Hf(MeCp)₂(OMe)* + CH₄. Its saddle is very loose, or another motion's.", "r²SCAN+rVV10": 0.35, "rev-vdW-DF2": 0.46, "optB88-vdW": 0.07, "HSE06-D3(BJ)": 0.37, "ωB97M-V": 0.38}, {"member": "Hf(NEtMe)₄ [tetrakis(ethylmethylamido)hafnium]", "note": "O–H* + Hf(NEtMe)₄ → O–Hf(NEtMe)₃* + HNEtMe. Its cell is the wider one.", "r²SCAN+rVV10": -0.66, "rev-vdW-DF2": -0.54, "optB88-vdW": -0.92, "HSE06-D3(BJ)": -0.69, "ωB97M-V": -0.64}, {"member": "HfCl₄ [hafnium tetrachloride]", "note": "O–H* + HfCl₄ → O–HfCl₃* + HCl. Its top has no imaginary vibration among the atoms that were moved, so it's very flat, or needs more of the face to move. Its path starts from a form in which the molecule has made an adduct. The one way there that DFT traced has a saddle above the rest of its path, at about -0.21 eV in r²SCAN+rVV10. The bound molecule lies behind that too, so it counts in the rate from the gas, but not in the barrier from there. Another way might be lower.", "r²SCAN+rVV10": -0.83, "rev-vdW-DF2": -0.58, "optB88-vdW": -0.8, "HSE06-D3(BJ)": -0.93, "ωB97M-V": -0.85}, {"member": "HfCp(NMe₂)₃ [(cyclopentadienyl)tris(dimethylamido)hafnium]", "note": "O–H* + HfCp(NMe₂)₃ → O–Hf(C₅H₅)(NMe₂)₂* + HNMe₂. Its saddle is that of one stage of the reaction, and wasn't joined to the reactants and the product, so a higher one may lie on the way.", "r²SCAN+rVV10": -0.56, "rev-vdW-DF2": -0.43, "optB88-vdW": -0.75, "HSE06-D3(BJ)": -0.58, "ωB97M-V": -0.6}, {"member": "Mo(CO)₆ [hexacarbonylmolybdenum]", "note": "Mo(CO)₆ → Mo(CO)₅* + CO.", "r²SCAN+rVV10": 1.07, "rev-vdW-DF2": 1.2, "optB88-vdW": 0.93, "HSE06-D3(BJ)": 0.99, "ωB97M-V": 0.91}, {"member": "Mo(PhEt)₂ [bis(ethylbenzene)molybdenum]", "note": "Mo(PhEt)₂ → Mo(PhEt)* + PhEt. One of its bonds parts where no saddle was located, so its saddle is that of another stage. Its saddle is very loose, or another motion's. In r²SCAN+rVV10 the bound molecule closes the slab's gap, so part of an electron has probably moved between them, and the binding may depend more than usual on the cell and the functional. ", "r²SCAN+rVV10": 1.41, "rev-vdW-DF2": 1.55, "optB88-vdW": 1.05, "HSE06-D3(BJ)": 1.37}, {"member": "MoCl₅ [molybdenum pentachloride]", "note": "O–H* + MoCl₅ → O–MoCl₄* + HCl. Its saddle is DFT's version of a proposed path's top, and wasn't joined to the reactants and the product, so a higher one may lie on the way.", "r²SCAN+rVV10": 0.45, "rev-vdW-DF2": 0.52, "optB88-vdW": 0.33, "HSE06-D3(BJ)": 0.38}, {"member": "MoF₆ [molybdenum hexafluoride]", "note": "O–H* + MoF₆ → O–MoF₅* + HF. Its saddle is DFT's version of a proposed path's top, and wasn't joined to the reactants and the product, so a higher one may lie on the way. In r²SCAN+rVV10 the bound molecule closes the slab's gap, so part of an electron has probably moved between them, and the binding may depend more than usual on the cell and the functional.", "r²SCAN+rVV10": 0.52, "rev-vdW-DF2": 0.78, "optB88-vdW": 0.63, "HSE06-D3(BJ)": 0.74}, {"member": "MoOCl₄ [tetrachlorooxomolybdenum]", "note": "O–H* + MoOCl₄ → O–MoOCl₃* + HCl. A stretch of its way has no located saddle, and a higher one may lie there. In r²SCAN+rVV10 the bound molecule closes the slab's gap, so part of an electron has probably moved between them, and the binding may depend more than usual on the cell and the functional.", "r²SCAN+rVV10": 0.58, "rev-vdW-DF2": 0.71, "optB88-vdW": 0.49, "HSE06-D3(BJ)": 0.54}, {"member": "MoO₂Cl₂ [dichlorodioxomolybdenum]", "note": "O–H* + MoO₂Cl₂ → O–MoO₂Cl* + HCl. Its saddle is DFT's version of a proposed path's top, and wasn't joined to the reactants and the product, so a higher one may lie on the way.", "r²SCAN+rVV10": 0.37, "rev-vdW-DF2": 0.53, "optB88-vdW": 0.38, "HSE06-D3(BJ)": 0.29, "ωB97M-V": 0.46}, {"member": "Ru(EtCp)₂ [bis(ethylcyclopentadienyl)ruthenium]", "note": "O–H* + Ru(EtCp)₂ → O–Ru(EtCp)* + EtCpH. A stretch of its way has no located saddle, and a higher one may lie there. One of its bonds parts where no saddle was located, so its saddle is that of another stage.", "r²SCAN+rVV10": 1.98, "rev-vdW-DF2": 2.06, "optB88-vdW": 1.63, "HSE06-D3(BJ)": 2.17, "ωB97M-V": 2.09}, {"member": "Ru(PhEt)(Et-chd) [(1-ethyl-1,4-cyclohexadiene)(ethylbenzene)ruthenium]", "note": "Ru(PhEt)(Et-chd) → Ru(PhEt)* + Et-chd, with further changes of bonds. Its top is no saddle, but a structure on the way that stands in for one, so it's rough. Bonds other than its own changed too, and the energies include that. Another reaction is quicker, but mostly turns back (O–H* + Ru(PhEt)(Et-chd) → O–Ru(PhEt)(Et-chd·H)*). The bound molecule comes within 2.6 Å of its periodic image, so its energy includes that contact. ", "r²SCAN+rVV10": 1.87, "rev-vdW-DF2": 2.05, "optB88-vdW": 1.48, "HSE06-D3(BJ)": 1.82}, {"member": "Ru(tmm)(CO)₃ [tricarbonyl(trimethylenemethane)ruthenium]", "note": "Ru(tmm)(CO)₃ → Ru(tmm)(CO)₂* + CO. Its saddle is that of one stage of the reaction, and wasn't joined to the reactants and the product, so a higher one may lie on the way.", "r²SCAN+rVV10": 1.37, "rev-vdW-DF2": 1.49, "optB88-vdW": 1.16, "HSE06-D3(BJ)": 1.33, "ωB97M-V": 1.1}, {"member": "RuCp₂ [bis(cyclopentadienyl)ruthenium]", "note": "O–H* + RuCp₂ → O–Ru(C₅H₅)* + CpH. Another proposed path, which might be lower, came to nothing in DFT.", "r²SCAN+rVV10": 2.37, "rev-vdW-DF2": 2.45, "optB88-vdW": 2.05, "HSE06-D3(BJ)": 2.45, "ωB97M-V": 2.35}, {"member": "RuO₄ [ruthenium tetroxide]", "note": "O–H* + RuO₄ → O–RuO₃(OH)*. A stretch of its way has no located saddle, and a higher one may lie there. In r²SCAN+rVV10 the bound molecule closes the slab's gap, so part of an electron has probably moved between them, and the binding may depend more than usual on the cell and the functional.", "r²SCAN+rVV10": 1.03, "rev-vdW-DF2": 1.14, "optB88-vdW": 1.02, "HSE06-D3(BJ)": 1.28}]}, {"quantity": "the fastest reaction's barrier from the bound molecule, in eV"}, {"quantity": "the fastest reaction's effective free-energy barrier G at 250 °C and 10 Pa, in eV, such that its rate for a site is (kT/h) exp(−G/kT)"}]}